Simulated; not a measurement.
{"formula": "Ba2Zn2Ga2Cr7Sn2O22", "space_group": "P-3m1", "property": "lattice thermal conductivity", "of": {"temperature_K": 300}, "method": {"name": "the phonons' Boltzmann equation with three-phonon, four-phonon and isotope scattering but none by electrons or spins, and wave-like tunnelling between branches, on forces from r²SCAN+U", "program": "The DFT code, phono3py 4.13 and FourPhonon 1.3, with our own scripts for the force constants", "known_error": "In our test on six metals, against the lattice's part in published calculations that have the electrons' scattering, three came within 15% and three were about 2 to 4 times too high, and four carbides and nitrides that we checked for their high values were 4 to 9 times too high."}, "notes": ["The crystal is taken as perfectly ordered, and any mixing of its elements on one kind of site, as in a solid solution, would usually lower the conductivity, and greatly if their masses differ widely.", "The conductivity is a mean over directions, for the perfect lattice as it is at 0 K, whether or not that survives to this temperature.", "The force constants were fitted to the forces in 40 randomly displaced supercells, without the long-range forces of Born charges, which need a gap.", "The forces are those of the ferrimagnetic state that was calculated, at 0 K. Heat that the spins carry is left out, and so is their scattering of phonons. That scattering would lower the lattice's part, above all where the spins are disordered.", "The strongest bonds set the cubic forces' share, which says little of a loosely held atom.", "The carriers' medians are weighted by the heat that each mode carries, and that of the free path needn't be the product of the other two. These medians follow whichever modes still carry the heat, so more scattering can raise them.", "The carriers' speed along a direction is only its part that way, and the figures that name no direction are of the mean.", "Branches are counted from the lowest at each wavevector.", "The phonons' mesh has 147 wavevectors, and a listed mode's share of the heat is that of all its equivalent wavevectors together. The modes nearest Γ also stand for the longer waves that the mesh misses, so their shares, and those of the lowest frequencies, depend on the mesh.", "Tunnelling between branches is in the conductivity, and is left out of the shares of the heat and of the medians.", "An element's sites are numbered in the order in which the structure lists them.", "The heat capacity and the diffusivity too are the vibrations' alone.", "The supercells' electrons are smeared by 0.2 eV, which weakens any anomaly that comes from the Fermi surface.", "Wavevectors q are in the reciprocal axes of the conventional cell.", "The values leave out spin–orbit coupling.", "The remaining notes are on the crystal's structure and ground state.", "r²SCAN+U can choose the wrong magnetic order, or give one to a crystal that really has none."], "caution": "Some of these results are doubtful; see the notes after them.", "structure": {"cell": {"a": 5.881, "c": 14.231}, "sites": [["Ba", "2d", "1/3", "2/3", 0.4247], ["Zn", "2d", "1/3", "2/3", 0.9551], ["Ga", "2c", 0, 0, 0.3728], ["Cr", "1a", 0, 0, 0], ["Cr", "6i", 0.1685, 0.8315, 0.1688], ["Sn", "2d", "1/3", "2/3", 0.6826], ["O", "2c", 0, 0, 0.2396], ["O", "2d", "1/3", "2/3", 0.0952], ["O", "6i", 0.1509, 0.8491, 0.9121], ["O", "6i", 0.1733, 0.8267, 0.5931], ["O", "6i", 0.493, 0.507, 0.2409]], "relaxed_in": "r²SCAN+U (U = 1 eV on Cr)", "starting_structure": "a calculated one from the Materials Project"}, "values": {"conductivity_W_per_m_K": 5.8, "conductivity_by_axis_W_per_m_K": {"a": 7.2, "b": 7.2, "c": 3.1}, "isotopically_pure_conductivity_W_per_m_K": 6.0, "conductivity_in_100_nm_grains_W_per_m_K": 3.9, "conductivity_by_axis_within_one_100_nm_grain_W_per_m_K": {"a": 4.9, "b": 4.9, "c": 1.8}, "frequency_below_which_heat_is_carried_in_100_nm_grains_cm-1": {"50%": 94, "90%": 312}, "percent_of_heat_by_the_lowest_three_branches_in_100_nm_grains": 36, "lattice_thermal_diffusivity_mm2_per_s": 2.2, "isochoric_heat_capacity_MJ_per_m3_K": 2.69, "heat_carriers": {"median_free_path_nm": 49, "median_speed_km_per_s": 3.1, "median_lifetime_ps": 13, "percent_of_heat_capacity_that_carries_half_the_heat": 0.57}, "heat_carriers_along_the_best_direction": {"median_speed_km_per_s": 2.1, "median_lifetime_ps": 11, "percent_of_heat_capacity_that_carries_half_the_heat": 0.55}, "heat_carriers_along_the_worst_direction": {"median_speed_km_per_s": 2.2, "median_lifetime_ps": 26, "percent_of_heat_capacity_that_carries_half_the_heat": 0.18}, "frequency_below_which_heat_is_carried_cm-1": {"50%": 64, "90%": 273}, "percent_of_heat_by_frequency_cm-1": {"0 to 50": 38, "50 to 100": 29, "100 to 150": 14, "150 to 200": 3, "200 to 250": 5, "250 to 300": 5, "300 to 350": 3, "over 350": 4}, "percent_of_heat_by_branch": {"1": 19, "2": 22, "3": 12, "4": 5, "5": 7, "6": 1, "7 to 111": 35}, "modes_that_carry_the_most_heat": [{"branch": 2, "at": "q = (1/7, 0, 0)", "equivalent_wavevectors": 6, "frequency_cm-1": 37, "speed_km_per_s": 3.7, "lifetime_ps": 42, "percent_of_heat": 7.9}, {"branch": 1, "at": "q = (1/7, 0, 0)", "equivalent_wavevectors": 6, "frequency_cm-1": 30, "speed_km_per_s": 3.5, "lifetime_ps": 47, "percent_of_heat": 7.7}, {"branch": 2, "at": "q = (1/7, 0, 1/3)", "equivalent_wavevectors": 6, "frequency_cm-1": 45, "speed_km_per_s": 3.6, "lifetime_ps": 42, "percent_of_heat": 6.4}, {"branch": 3, "at": "q = (1/7, 0, 0)", "equivalent_wavevectors": 6, "frequency_cm-1": 64, "speed_km_per_s": 5.5, "lifetime_ps": 15, "percent_of_heat": 6.2}, {"branch": 1, "at": "q = (1/7, 0, 1/3)", "equivalent_wavevectors": 6, "frequency_cm-1": 42, "speed_km_per_s": 3.2, "lifetime_ps": 30, "percent_of_heat": 3.6}, {"branch": 5, "at": "q = (0, 1/7, 1/3)", "equivalent_wavevectors": 6, "frequency_cm-1": 75, "speed_km_per_s": 4.8, "lifetime_ps": 12, "percent_of_heat": 3.3}, {"branch": 2, "at": "q = (0, 1/7, 1/3)", "equivalent_wavevectors": 6, "frequency_cm-1": 44, "speed_km_per_s": 3.3, "lifetime_ps": 24, "percent_of_heat": 3.1}, {"branch": 3, "at": "q = (0, 0, 1/3)", "equivalent_wavevectors": 2, "frequency_cm-1": 43, "speed_km_per_s": 5.0, "lifetime_ps": 28, "percent_of_heat": 3.1}], "heat_capacity_weighted_anharmonic_linewidth_percent_of_frequency": 1.1, "cubic_forces_at_classical_thermal_displacements_percent_of_harmonic": 15, "four_phonon_percent_of_heat_carrying_phonons_scattering": 5, "tunnelling_percent_of_conductivity": 7}, "ground_state": {"method": "r²SCAN+U", "program": "dft", "energy_above_hull_meV_per_atom": 0, "magnetic_order": "ferrimagnetic", "kind_of_order_is_decided_in_this_method": false}, "notes_on_the_results": {"notes": ["In r²SCAN+U the crystal has no gap, or one of under 0.1 eV. Heat that electrons carry, which is most of a good metal's, is left out, and so is their scattering of phonons. In our test, InAs, InSb and black phosphorus, whose calculated gaps are under 0.1 eV, came within 13% of their measured conductivities. Cu, TiC and θ-TaN came within 15% of the lattice's part in published calculations that have that scattering, but W was 4 times as high. Al was about 2 to 3.5 times as high as published even without it. TiN, HfN, TaC and NbC, which were checked for their high values, were 4 to 9 times as high as published lattice parts.", "The conductivity would be 6% higher without four-phonon scattering, and unchanged in the relaxation-time approximation.", "Our own correction for the longest sound waves, which phono3py's mesh samples poorly, gives 17% of the conductivity.", "The grains' walls are taken to scatter every phonon. The conductivity in grains includes 0.41 W/(m K) of tunnelling, which was calculated again with the walls' scattering added to the modes' widths. The values by axis within one grain include tunnelling.", "Tunnelling isn't calculated again for the mean values without four-phonon scattering and with one isotope of each element, but is held at 0.41 W/(m K).", "By the fitted force constants, the lowest optical mode at Γ is 62 cm⁻¹, moving the atoms mostly perpendicular to c, with 26% of its kinetic energy on Sn, 22% on O, 19% on Ba, 18% on Cr (18% on Cr2) and 13% on Ga; and the lowest mode of the waves that double the cell, at A, is 32 cm⁻¹, moving the atoms mostly perpendicular to c, with 32% of its kinetic energy on Cr (27% on Cr2), 26% on O, 16% on Sn and 13% on Zn. Under 40 cm⁻¹ the fit can be off by tens of cm⁻¹, and can hide a weak instability. A mode can be low because its atoms are heavy, so these shares needn't show which atom is held most loosely.", "A separate calculation of its harmonic spectrum, by frozen waves, found no imaginary mode at its own wavevectors.", "The remaining notes are on the crystal's structure and ground state.", "The magnetic order is undecided, since the lowest states are too close to rank with confidence.", "The ground state's Fermi level lies less than 0.1 eV below a gap of about 2.3 eV, with 1 hole between them for every 37 atoms. A functional without exact exchange, or a high symmetry, can spread out a carrier that the real crystal traps.", "The crystal comes out as a metal with its U, which suits insulators: a U favours moments, and an order of charges or orbitals that would open a gap can be missed."]}, "run_times": {"this_property": ["Drawing of randomly displaced supercells: 3 s on 4 vCPUs (AMD EPYC).", "r²SCAN+U single point, 42 runs (spin-polarised): from 3.6 min (111 atoms, 18 k-points) to 19 min (185 atoms, 20 k-points) on 16 vCPUs, summing to 6.6 h.", "r²SCAN+U single point, 2 runs (185 atoms, 36 k-points, spin-polarised): 16 to 17 min each on 32 vCPUs (Intel Xeon).", "phono3py and FourPhonon, phonon Boltzmann transport with three-phonon scattering and randomly sampled four-phonon processes, after a fit of force constants to given forces (37 atoms, 147 three-phonon q-points): 4.9 min on 16 vCPUs (AMD EPYC).", "Together these used 125 vCPU-hours."]}}